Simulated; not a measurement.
{"formula": "Be2SiO4", "space_group": "R-3", "property": "a first look at the mean thermal expansion and, from orthorhombic up, each axis's", "method": {"name": "quasi-harmonic phonons in a learned potential, starting from the crystal as relaxed in r²SCAN", "program": "the learned potential PET-MAD", "settings": {"potential": "PET-MAD"}, "run_in": "PET-MAD", "by_quantity": ["bulk modulus: PET-MAD, Reuss's bound at 300 K, on a structure that the potential relaxed and DFT didn't", "Grüneisen parameter: PET-MAD, quasi-harmonic to first order, on a structure that the potential relaxed and DFT didn't, at 300 K", "heat capacity: PET-MAD, quasi-harmonic to first order, at constant pressure, on a structure that the potential relaxed and DFT didn't, at 300 K", "linear thermal expansion: PET-MAD, quasi-harmonic to first order, on a structure that the potential relaxed and DFT didn't, at 300 K; a mean over directions", "mean linear thermal expansion: PET-MAD, quasi-harmonic to first order, on a structure that the potential relaxed and DFT didn't; a mean over directions"], "in_general": "The potential, not DFT, relaxes the crystal, whose phonons are calculated with it pulled and pushed. Grüneisen's relation gives the expansion, at the volume of 0 K. A potential's phonons can change erratically with strain. Which axis expands most is often wrong. The potential gives the forces and stresses. Our own scripts relax the crystal and take its compliance and force constants by finite differences, phonopy interpolates those, and the scripts sum over the modes.", "caveats": ["This first-order formula was chosen here over the full quasi-harmonic one because it matched measured expansions better, and this crystal may have been among those compared."]}, "caution": "Some of these results are doubtful; see the notes after them.", "structure": {"cell": {"a": 12.465, "c": 8.241}, "sites": [["Be", "18f", 0.0156, 0.21, 0.4156], ["Be", "18f", 0.0174, 0.2117, 0.0844], ["Si", "18f", 0.0159, 0.2115, 0.7499], ["O", "18f", 0, 0.6671, 0.5834], ["O", "18f", 0.0868, 0.2089, 0.5847], ["O", "18f", 0.0881, 0.2095, 0.2498], ["O", "18f", 0.0877, 0.2098, 0.9152]], "relaxed_in": "r²SCAN", "starting_structure": "a measured one from the Crystallography Open Database"}, "values": {"mean_linear_thermal_expansion_at_300_K_by_a_learned_potential_in_10⁻⁶/K": 3.5, "mean_linear_thermal_expansion_from_300_to_1000_K_by_a_learned_potential_in_10⁻⁶/K": 6.2, "mean_Grüneisen_parameter_at_300_K_by_a_learned_potential": 0.71, "thermal_pressure_coefficient_at_300_K_by_a_learned_potential_in_MPa/K": 1.83, "Reuss_bulk_modulus_at_300_K_by_a_learned_potential_in_GPa": "175.5 (and 183.6 at 0 K without vibrations)", "heat_capacity_at_constant_pressure_at_300_K_by_a_learned_potential_in_J/(K·mol_of_atoms)": 13.9, "thermal_expansion_along_a_at_300_K_by_a_learned_potential_in_10⁻⁶/K": 3.1, "thermal_expansion_along_b_at_300_K_by_a_learned_potential_in_10⁻⁶/K": 3.1, "thermal_expansion_along_c_at_300_K_by_a_learned_potential_in_10⁻⁶/K": 4.2}, "notes_on_the_results": {"notes": ["Thermal expansion, quasi-harmonic to first order, in the learned potential PET-MAD, which learned r²SCAN. The potential itself relaxed the crystal, to 8.80 Å³ per atom, and every value here is for that structure, which DFT didn't relax. The phonons are on a dense mesh, with the crystal pulled and pushed a little. The axes are those of its cell in R-3, with a = 12.47 and c = 8.23 Å. The values along them are very unsure: the length of our pulls alone can part two equivalent directions by 10 × 10⁻⁶/K, as it did when hcp Zr was treated as orthorhombic. It leaves out electrons, spins, defects, melting and other changes of phase, and any anharmonicity beyond the modes' shift with strain.", "At 300 K the mean linear coefficient is 3.5 × 10⁻⁶/K: 3.1 across c and 4.2 along c. The mean coefficient is 0.2 at 100 K, 1.6 at 200 K, 4.9 at 400 K, 5.8 at 500 K, 6.8 at 700 K, 7.4 at 1000 K and 7.7 at 1300 K, and averages 6.2 from 300 to 1000 K. The modes and the stiffness are kept as at 0 K, so a real crystal's coefficient usually rises further when hot.", "At 300 K the coefficient is the mean Grüneisen parameter, 0.71, times the heat capacity, 2.58 J/(K cm³), over three times the bulk modulus, 176.1 GPa by Reuss's bound, all at the volume that zero-point motion gives at 0 K. The first two multiply to the thermal pressure coefficient, by which the pressure rises at fixed volume: 1.83 MPa/K.", "The lowest third of the modes, at 294 cm⁻¹ on average and with 70% of their kinetic energy on O, have a Grüneisen parameter of 0.23, and add 0.6 × 10⁻⁶/K to the mean coefficient. For the middle third (590 cm⁻¹, 52% on O) those are 1.13 and 1.8, and for the highest (866 cm⁻¹, 49% on O) 1.33 and 1.1.", "If the cell were held, the thermal pressure would grow by 1.71 across c and 2.08 along c, in MPa/K. The compliances that turn that into strain, at the volume of 0 K, are S₁₁ + S₁₂ = 2.48, S₁₃ = −0.55 and S₃₃ = 2.92 per TPa.", "Zero-point motion changes the static crystal's volume by +1.23%, and warming to 300 K by a further +0.10%. That takes the bulk modulus from the static crystal's 183.6 GPa to 175.5. The heat capacity at 300 K is 13.9 J/(K·mol of atoms) at constant volume, and 13.9 at constant pressure."], "on_the_method": {"caveats": ["The phonons are on a dense mesh, with the crystal pulled and pushed a little. The axes are those of its cell in R-3, with a = 12.47 and c = 8.23 Å. The values along them are very unsure: the length of our pulls alone can part two equivalent directions by 10 × 10⁻⁶/K, as it did when hcp Zr was treated as orthorhombic. It leaves out electrons, spins, defects, melting and other changes of phase, and any anharmonicity beyond the modes' shift with strain."]}}, "run_times": {"this_calculation": ["The learned potential PET-MAD, relaxation (42 atoms): 30 s on 4 vCPUs (AMD EPYC).", "The learned potential PET-MAD, relaxation, and quasi-harmonic phonons in supercells (42-atom unit cell): 6.6 min on 16 vCPUs (AMD EPYC).", "Together these used 1.8 vCPU-hours."]}}